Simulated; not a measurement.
{"formula": "K2LiGaBi2", "space_group": "Ibam", "property": "band gap under pressure", "method": {"name": "r²SCAN+rVV10, from cells of slightly less and more volume with the shape and atoms relaxed, at 0 K", "program": "dft", "known_error": "In our tests of r²SCAN on nine mostly stiff crystals without moments, the gap's dE/d ln V was on average 1.0 eV from the measured one and its dE/dP 7 meV per GPa, though a soft crystal's error per GPa can be many times that."}, "notes": ["The remaining notes are on the crystal's structure and ground state.", "Without spin–orbit coupling, the gap in r²SCAN+rVV10 of a compound of Pb, Bi or Po can be far wider than the real one, as it is in PbTe and Bi₂Te₃.", "With spin–orbit coupling a gap in r²SCAN+rVV10 is usually too narrow, so it needn't be nearer the real one than the gap without."], "caution": "Some of these results are doubtful; see the notes after them.", "structure": {"cell": {"a": 6.798, "b": 15.937, "c": 6.923}, "sites": [["K", "8j", 0.2397, 0.167, 0], ["Li", "4a", 0, 0, 0.25], ["Ga", "4b", 0.5, 0, 0.25], ["Bi", "8j", 0.2306, 0.4004, 0]], "relaxed_in": "r²SCAN+rVV10", "starting_structure": "a calculated one, made by putting other elements into a structure from the Materials Project or the Crystallography Open Database and relaxing it with the learned potential PET-OMat"}, "values": {"gap_slope_with_pressure_meV_per_GPa": -24.0, "gap_slope_with_log_volume_eV": 0.5, "least_direct_gap_slope_with_log_volume_eV": 0.64, "hydrostatic_bulk_modulus_GPa": 21.0}, "ground_state": {"method": "r²SCAN+rVV10", "program": "dft", "energy_above_hull_meV_per_atom": 0, "band_gap_eV": 0.35, "band_gap_with_spin_orbit_eV": 0.0, "magnetic_order": "none"}, "notes_on_the_results": {"notes": ["With 1% less and more volume (steps of 0.01 in ln V), and the shape and atoms relaxed, the pressure changes by +0.21 and −0.21 GPa, which is a bulk modulus of 21.0 GPa. Each 1% of volume changes a by 0.29%, b by 0.39% and c by 0.32%.", "The r²SCAN+rVV10 gap changes by −5 meV when squeezed and by +5 meV when stretched, so dE/d ln V is 0.50 eV and dE/dP is −24.0 meV per GPa.", "The least direct gap changes by −6 meV when squeezed and by +6 meV when stretched, so its dE/d ln V is 0.64 eV and its dE/dP is −30.6 meV per GPa.", "A slope of under 1 eV in the volume is within the method's error, so even its sign is unsure.", "Spin–orbit coupling closes the gap in r²SCAN+rVV10, so these values, which leave it out, may be far off.", "The remaining notes are on the crystal's structure and ground state.", "Spin–orbit coupling takes the ground state's density of states at the Fermi level from 0.00 to 0.07 per eV per atom."]}, "run_times": {"this_property": ["r²SCAN+rVV10 relaxation in a fixed cell, 6 runs (12 atoms, 120 k-points): from 8 s (1 step) to 65 s (3 steps) on 16 vCPUs, summing to 2.1 min.", "r²SCAN+rVV10 single point with band energies, 3 runs (12 atoms, 64 k-points, bands at 37 k-points): 6 to 8 s each on 16 vCPUs (Intel Xeon), summing to 22 s.", "Together these used 39 vCPU-minutes."]}}